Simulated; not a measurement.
{"formula": "NiAsO4", "space_group": "I4_1md", "property": "effective masses", "method": {"name": "r²SCAN+U without spin–orbit coupling or phonons, as the bare bands' conductivity masses, averaged over each edge's carriers at 300 K", "program": "The DFT code and BoltzTraP2 26.3.1"}, "notes": ["A carrier's mass is the harmonic mean over directions.", "The distance to the next band is the least at one k-point, among the states within 0.1 eV of the edge.", "A density-of-states mass is that of one band with both spins which would hold as many carriers.", "The moments are held in their order, which a real crystal may have lost at 300 K. Another order, even of nearly the same energy, can halve or double a heavy mass.", "These masses can depend strongly on the U, and with the same U two codes differed by a quarter in one of our tests. Real carriers in such a crystal may hop as small polarons, which are left out.", "Coordinates of k are in the reciprocal axes of the conventional cell.", "The remaining notes are on the crystal's structure and ground state.", "In our tests on oxides, the gap in r²SCAN with a U missed measured ones by 0.5 eV on average, and was about as often too wide as too narrow.", "r²SCAN+U can choose the wrong magnetic order, or give one to a crystal that really has none."], "caution": "Some of these results are doubtful; see the notes after them.", "structure": {"cell": {"a": 6.273, "c": 5.7}, "sites": [["Ni", "4a", 0, 0, 0], ["As", "4a", 0, 0, 0.4881], ["O", "8b", 0, 0.188, 0.254], ["O", "8b", 0, 0.1901, 0.732]], "relaxed_in": "r²SCAN+U (U = 2.4 eV on Ni)", "starting_structure": "a calculated one from the Alexandria database"}, "values": {"electron_mass_mₑ": 2.6, "electron_masses_by_direction_mₑ": {"in the ab plane": 3.2, "along c": 1.9}, "electron_density_of_states_mass_mₑ": 4.5, "effective_density_of_conduction_states_at_300_K_per_cm3": 2.4e+20, "conduction_bottom_at": "near k = (0, 0, 0.45)", "distance_to_the_next_conduction_band_of_its_spin_eV": 0.0, "distance_to_the_conduction_bottom_of_the_other_spin_eV": 1.28, "hole_mass_mₑ": 3.3, "hole_masses_by_direction_mₑ": {"in the ab plane": 3.3, "along c": 3.1}, "hole_density_of_states_mass_mₑ": 3.0, "effective_density_of_valence_states_at_300_K_per_cm3": 1.3e+20, "valence_top_at": "Γ", "distance_to_the_next_valence_band_of_its_spin_eV": 0.36, "distance_to_the_valence_top_of_the_other_spin_eV": 0.42}, "ground_state": {"method": "r²SCAN+U", "program": "dft", "energy_above_hull_meV_per_atom": 104, "magnetic_order": "ferromagnetic"}, "notes_on_the_results": {"notes": ["Two bands of one spin meet at the conduction bottom.", "The gap of these bands, 0.31 eV, is well under HSE06's, 1.36, but HSE06 can overstate the gaps of such compounds, so either may be the nearer.", "The real crystal may be a metal, without these band edges."], "on_the_method": {"known_error": "We have no test on magnets or on bands as narrow as its holes', whose masses depend strongly on the functional and the U, and whose real carriers often hop as small polarons."}}, "run_times": {"this_property": ["r²SCAN+U single point with band energies, 5 runs (12 atoms, 360 k-points, spin-polarised): from 15 s (bands at 59 k-points) to 37 s (bands at 320 k-points) on 16 vCPUs (AMD EPYC), summing to 2.5 min.", "r²SCAN+U single point with band energies, 2 runs (12 atoms, 360 k-points, spin-polarised): 27 s (bands at 8 k-points) and 27 s (bands at 2 k-points) on 4 vCPUs (AMD EPYC).", "BoltzTraP2, band interpolation and Boltzmann transport (12 atoms, 5 bands, 562 irreducible k-points): 26 s on 4 vCPUs (Intel Xeon).", "Together these used 45 vCPU-minutes."]}}